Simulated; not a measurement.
{"series": "Ions by the loss of F from POFₙ, in the gas", "what_changes": "the number of F ligands, n", "about": "These values are gathered from the members' own records, and the series may have further members that aren't given here. A pair of members is compared in the methods that have both. The methods disagree on it if two put it in opposite orders, each by more than any stated margin, and it's otherwise too close to tell if one is within that margin. Signs are counted likewise. A percentage is null where the mean size is within the margin. Agreement between methods doesn't show that they're right.", "quantities": [{"quantity": "the threshold at 0 K of dissociative attachment, with the electron on what is lost, in eV", "methods_and_checks": ["A threshold is the least energy that an electron has to bring for the parts at rest, with no barrier or resonance calculated, and a negative one means that the step gives out energy. Single points in PySCF, in a triple-zeta basis with diffuse functions (quadruple zeta for CCSD(T)), on ωB97X-D3(BJ) structures, with a shared spin–orbit shift and, unless the value is vertical, zero-point energy. A member may never have been made. Each ion has the lowest form that any start reached. Other isomers weren't searched for, and may lie lower. Thresholds of attachment aren't checked against measurements."], "members": [{"member": "e⁻ + POF → PO + F⁻", "ωB97M-V": 2.35, "PBE0-D3(BJ)": 2.26, "r²SCAN-D4": 2.29, "B2GP-PLYP-D3(BJ)": 2.16, "CCSD(T)": 2.24}, {"member": "e⁻ + POF2 → POF + F⁻", "ωB97M-V": -0.24, "PBE0-D3(BJ)": 0.1, "r²SCAN-D4": 0.24, "B2GP-PLYP-D3(BJ)": -0.17, "CCSD(T)": -0.18}, {"member": "e⁻ + POF3 → POF2 + F⁻", "ωB97M-V": 2.72, "PBE0-D3(BJ)": 2.62, "r²SCAN-D4": 2.59, "B2GP-PLYP-D3(BJ)": 2.62, "CCSD(T)": 2.78}], "agreement": {"margin": 0.05, "all methods": {"on_each_member's_sign": {"agree": 2, "disagree": 1}, "on_each_pair's_order": {"agree": 3, "disagree": 0}}, "PBE0-D3(BJ) against ωB97M-V": {"on_each_member's_sign": {"agree": 2, "disagree": 1}, "on_each_pair's_order": {"agree": 3, "disagree": 0}, "mean_difference": 0.05, "mean_absolute_difference_as_percent_of_the_mean_size": 10.0, "mean_absolute_difference_in_changes_between_members_as_percent_of_their_mean_size": 14.9}, "r²SCAN-D4 against ωB97M-V": {"on_each_member's_sign": {"agree": 2, "disagree": 1}, "on_each_pair's_order": {"agree": 3, "disagree": 0}, "mean_difference": 0.0967, "mean_absolute_difference_as_percent_of_the_mean_size": 12.6, "mean_absolute_difference_in_changes_between_members_as_percent_of_their_mean_size": 20.6}, "B2GP-PLYP-D3(BJ) against ωB97M-V": {"on_each_member's_sign": {"agree": 3, "disagree": 0}, "on_each_pair's_order": {"agree": 3, "disagree": 0}, "mean_difference": -0.0733, "mean_absolute_difference_as_percent_of_the_mean_size": 6.8, "mean_absolute_difference_in_changes_between_members_as_percent_of_their_mean_size": 8.8}, "CCSD(T) against ωB97M-V": {"on_each_member's_sign": {"agree": 3, "disagree": 0}, "on_each_pair's_order": {"agree": 3, "disagree": 0}, "mean_difference": 0.00333, "mean_absolute_difference_as_percent_of_the_mean_size": 4.3, "mean_absolute_difference_in_changes_between_members_as_percent_of_their_mean_size": 5.7}}}, {"quantity": "the threshold at 0 K of dissociative ionisation, in eV", "methods_and_checks": ["A threshold is the least energy that an electron has to bring for the parts at rest, with no barrier or resonance calculated, and a negative one means that the step gives out energy. Single points in PySCF, in a triple-zeta basis with diffuse functions (quadruple zeta for CCSD(T)), on ωB97X-D3(BJ) structures, with a shared spin–orbit shift and, unless the value is vertical, zero-point energy. A member may never have been made. Each ion has the lowest form that any start reached. Other isomers weren't searched for, and may lie lower. The check that follows covers only the members that are marked as within it. On 16 measured thresholds of dissociative ionisation (of halomethanes, three hydrides and three carbonyls), ωB97M-V is off by a mean of 0.25 eV (2.1%), which passes the limit of 3% that was set beforehand, as do its trends."], "members": [{"member": "e⁻ + POF → PO⁺ + F + 2 e⁻", "ωB97M-V": 13.98, "PBE0-D3(BJ)": 14.09, "r²SCAN-D4": 14.19, "B2GP-PLYP-D3(BJ)": 13.9, "CCSD(T)": 13.94}, {"member": "e⁻ + POF2 → POF⁺ + F + 2 e⁻", "ωB97M-V": 15.02, "PBE0-D3(BJ)": 15.1, "r²SCAN-D4": 15.16, "B2GP-PLYP-D3(BJ)": 15.14, "CCSD(T)": 15.1}, {"member": "e⁻ + POF3 → POF2⁺ + F + 2 e⁻", "ωB97M-V": 16.04, "PBE0-D3(BJ)": 16.01, "r²SCAN-D4": 16.03, "B2GP-PLYP-D3(BJ)": 16.0, "CCSD(T)": 16.11}], "agreement": {"margin": 0.05, "all methods": {"on_each_member's_sign": {"agree": 3, "disagree": 0}, "on_each_pair's_order": {"agree": 3, "disagree": 0}}, "PBE0-D3(BJ) against ωB97M-V": {"on_each_member's_sign": {"agree": 3, "disagree": 0}, "on_each_pair's_order": {"agree": 3, "disagree": 0}, "mean_difference": 0.0533, "mean_absolute_difference_as_percent_of_the_mean_size": 0.5, "mean_absolute_difference_in_changes_between_members_as_percent_of_their_mean_size": 6.8}, "r²SCAN-D4 against ωB97M-V": {"on_each_member's_sign": {"agree": 3, "disagree": 0}, "on_each_pair's_order": {"agree": 3, "disagree": 0}, "mean_difference": 0.113, "mean_absolute_difference_as_percent_of_the_mean_size": 0.8, "mean_absolute_difference_in_changes_between_members_as_percent_of_their_mean_size": 10.7}, "B2GP-PLYP-D3(BJ) against ωB97M-V": {"on_each_member's_sign": {"agree": 3, "disagree": 0}, "on_each_pair's_order": {"agree": 3, "disagree": 0}, "mean_difference": 0.0, "mean_absolute_difference_as_percent_of_the_mean_size": 0.5, "mean_absolute_difference_in_changes_between_members_as_percent_of_their_mean_size": 9.7}, "CCSD(T) against ωB97M-V": {"on_each_member's_sign": {"agree": 3, "disagree": 0}, "on_each_pair's_order": {"agree": 3, "disagree": 0}, "mean_difference": 0.0367, "mean_absolute_difference_as_percent_of_the_mean_size": 0.4, "mean_absolute_difference_in_changes_between_members_as_percent_of_their_mean_size": 5.8}}}, {"quantity": "the threshold at 0 K of dissociative attachment, with the electron on what remains, in eV", "methods_and_checks": ["A threshold is the least energy that an electron has to bring for the parts at rest, with no barrier or resonance calculated, and a negative one means that the step gives out energy. Single points in PySCF, in a triple-zeta basis with diffuse functions (quadruple zeta for CCSD(T)), on ωB97X-D3(BJ) structures, with a shared spin–orbit shift and, unless the value is vertical, zero-point energy. A member may never have been made. Each ion has the lowest form that any start reached. Other isomers weren't searched for, and may lie lower. Thresholds of attachment aren't checked against measurements."], "members": [{"member": "e⁻ + POF → PO⁻ + F", "ωB97M-V": 4.63, "PBE0-D3(BJ)": 4.24, "r²SCAN-D4": 4.26, "B2GP-PLYP-D3(BJ)": 4.46, "CCSD(T)": 4.52}, {"member": "e⁻ + POF2 → POF⁻ + F", "ωB97M-V": 2.42, "PBE0-D3(BJ)": 2.44, "r²SCAN-D4": 2.62, "B2GP-PLYP-D3(BJ)": 2.45, "CCSD(T)": 2.48}, {"member": "e⁻ + POF3 → POF2⁻ + F", "ωB97M-V": 2.69, "PBE0-D3(BJ)": 2.73, "r²SCAN-D4": 2.87, "B2GP-PLYP-D3(BJ)": 2.76, "CCSD(T)": 2.84}], "agreement": {"margin": 0.05, "all methods": {"on_each_member's_sign": {"agree": 3, "disagree": 0}, "on_each_pair's_order": {"agree": 3, "disagree": 0}}, "PBE0-D3(BJ) against ωB97M-V": {"on_each_member's_sign": {"agree": 3, "disagree": 0}, "on_each_pair's_order": {"agree": 3, "disagree": 0}, "mean_difference": -0.11, "mean_absolute_difference_as_percent_of_the_mean_size": 4.6, "mean_absolute_difference_in_changes_between_members_as_percent_of_their_mean_size": 19.5}, "r²SCAN-D4 against ωB97M-V": {"on_each_member's_sign": {"agree": 3, "disagree": 0}, "on_each_pair's_order": {"agree": 3, "disagree": 0}, "mean_difference": 0.00333, "mean_absolute_difference_as_percent_of_the_mean_size": 7.7, "mean_absolute_difference_in_changes_between_members_as_percent_of_their_mean_size": 25.8}, "B2GP-PLYP-D3(BJ) against ωB97M-V": {"on_each_member's_sign": {"agree": 3, "disagree": 0}, "on_each_pair's_order": {"agree": 3, "disagree": 0}, "mean_difference": -0.0233, "mean_absolute_difference_as_percent_of_the_mean_size": 2.8, "mean_absolute_difference_in_changes_between_members_as_percent_of_their_mean_size": 10.9}, "CCSD(T) against ωB97M-V": {"on_each_member's_sign": {"agree": 3, "disagree": 0}, "on_each_pair's_order": {"agree": 3, "disagree": 0}, "mean_difference": 0.0333, "mean_absolute_difference_as_percent_of_the_mean_size": 3.3, "mean_absolute_difference_in_changes_between_members_as_percent_of_their_mean_size": 11.8}}}]}